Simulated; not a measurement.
{"formula": "SrPd2AsP", "space_group": "I4mm", "property": "relaxed structure and formation energy", "method": {"name": "r²SCAN", "program": "dft", "known_error": "On compounds other than oxides and halides in our tests, it missed measured formation enthalpies by 0.06 eV per atom and volumes by 1.6% on average. Its competing phases and elements may have used any of our builds. Put on one zero, their energies agreed within 0.13 meV per atom in nine of ten, but about one magnetic run in fifty ended in another state."}, "notes": ["A learned potential took the relaxation's first steps, and DFT finished it. No distortion of lower symmetry was looked for, except any that an order of spins or orbitals brings, so the crystal may be unstable against one.", "The hull is built from a list of measured and predicted phases of these elements, in the same method. Most of those were relaxed by a learned potential and then loosely by DFT, which in a few left the potential's cell as it was.", "In our tests the cohesive energies of 22 transition metals missed by 0.4 eV per atom on average, and a compound carries its elements' errors in proportion.", "The states at the Fermi level are averaged over about 0.1 eV.", "Our list of phases has no other structure of this formula, so none was compared."], "structure": {"cell": {"a": 4.311, "c": 10.086}, "sites": [["Sr", "2a", 0, 0, 0], ["Pd", "4b", 0, 0.5, 0.2432], ["As", "2a", 0, 0, 0.3872], ["P", "2a", 0, 0, 0.6254]], "relaxed_in": "r²SCAN", "before_relaxation": {"source": "a calculated one from the Open Quantum Materials Database", "space_group": "I4mm", "cell": {"a": 4.35, "c": 10.116}, "sites": [["Sr", "2a", 0, 0, 0], ["Pd", "4b", 0, 0.5, 0.2423], ["As", "2a", 0, 0, 0.3853], ["P", "2a", 0, 0, 0.6254]]}}, "values": {"formation_energy_eV_per_atom": -0.865, "energy_above_hull_meV_per_atom": 15, "cohesive_energy_eV_per_atom": 4.12, "band_gap_eV": 0.0, "states_at_fermi_level_per_eV_per_atom": 0.37, "unenhanced_sommerfeld_coefficient_mJ_per_K2_per_mol_of_atoms": 0.88, "density_g_per_cm3": 7.2, "volume_Å3_per_atom": 18.74, "magnetic_order": "none", "dimensions_of_bonding": 3, "is_polar": true, "nearest_neighbours_Å": {"As–P": 2.4, "Pd–P": 2.46, "Sr–As": 3.25}, "neighbours": {"Sr": "4 As at 3.25 Å, 4 Pd at 3.27 Å and 4 P at 3.30 Å [1 more P at 3.78 Å]", "Pd": "2 P at 2.46 Å, 2 As at 2.60 Å and 4 Pd at 3.05 Å [PdP₂As₂ tetrahedron, angles 106 to 122°]", "As": "1 P at 2.40 Å, 4 Pd at 2.60 Å and 4 Sr at 3.25 Å", "P": "1 As at 2.40 Å, 4 Pd at 2.46 Å and 4 Sr at 3.30 Å"}, "lowest_mixture_of_other_formulas": [{"formula": "Sr2Pd3As3", "space_group": "Immm", "share_of_atoms": 0.533, "formation_energy_eV_per_atom": -0.951, "structure_is_by_analogy": true}, {"formula": "Sr2Pd4P3", "space_group": "I-4m2", "share_of_atoms": 0.257, "formation_energy_eV_per_atom": -0.967, "structure_is_by_analogy": true}, {"formula": "PdP2", "space_group": "C2/c", "share_of_atoms": 0.143, "formation_energy_eV_per_atom": -0.497, "structure_is_from": "the Materials Project"}, {"formula": "SrPd4P2", "space_group": "Pnma", "share_of_atoms": 0.067, "formation_energy_eV_per_atom": -0.808, "structure_is_by_analogy": true}], "energy_above_that_mixture_meV_per_atom": 15}, "notes_on_the_results": {"notes": ["Through its 4 P, Sr shares edges with 4 Sr, and corners with 4 Sr (Sr–P–Sr 135°). That count leaves out Pd and As.", "The formation energy is relative to fcc Sr (ferromagnetic in r²SCAN, unlike the real metal; the moments lower that metal by about 8 meV per Sr atom), fcc Pd (ferromagnetic in r²SCAN, unlike the real metal; the moments lower that metal by about 10 meV per Pd atom), black As (not its usual form) and black P (measured enthalpies usually start from red P or else from white P, which lies higher).", "No lower state came from starting with parallel spins."]}, "run_times": {"relaxation_and_ground_state": ["The learned potential PET-MAD, first guess at the structure, which DFT may not use (5 atoms): 10 s on 4 vCPUs (AMD EPYC).", "r²SCAN single point, 5 runs (5 atoms): from 7 s (400 k-points, light settings) to 14 s (972 k-points) on 4 vCPUs (AMD EPYC), summing to 48 s.", "r²SCAN relaxation, 2 runs (5 atoms, 4 steps): 13 s (400 k-points) and 27 s (972 k-points) on 4 vCPUs (AMD EPYC).", "r²SCAN single point with band energies (5 atoms, 512 k-points, bands at 199 k-points): 21 s on 4 vCPUs (AMD EPYC).", "Together these used 7.9 vCPU-minutes."]}}